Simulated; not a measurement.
{"formula": "ZrTi2Te", "space_group": "Cmcm", "property": "Bader charges", "method": {"name": "r²SCAN, with Bader's analysis of the density", "program": "our DFT code", "known_error": "In our tests on over 100 crystals, our DFT code's and VASP's mean charges of an element differed by 0.01 e in the median, and by about 0.3 e at most, in perchlorates, where our DFT code's match a calculation with all the electrons."}, "notes": ["A Bader charge is not an oxidation state: in a salt it's usually smaller, and in an alloy it also counts how the atoms share the space.", "Our own script averages the atoms' charges, and gives any maximum of the density on a bond between two like atoms of a non-metal or metalloid to those atoms.", "Electrons between the atoms, as in an electride, count as an atom's unless the density has a maximum there.", "The values leave out spin–orbit coupling."], "caution": "The crystal's structure or ground state is in some doubt; see the notes after the results.", "values": {"mean_charges_e": {"Zr": 0.84, "Ti": 0.52, "Te": -1.88}, "mean_basin_volumes_Å3": {"Zr": 18.9, "Ti": 15.9, "Te": 29.1}}, "structure": {"cell": {"a": 3.705, "b": 10.336, "c": 8.323}, "sites": [["Zr", "4c", 0, 0.0493, 0.25], ["Ti", "8f", 0, 0.3678, 0.0396], ["Te", "4c", 0, 0.7674, 0.25]], "relaxed_in": "r²SCAN", "starting_structure": "a calculated one from the Alexandria database"}, "ground_state": {"method": "r²SCAN", "program": "our DFT code", "energy_above_hull_meV_per_atom": 55, "magnetic_order": "none"}, "notes_on_the_results": {"notes": ["The remaining notes are on the crystal's structure and ground state.", "Another structure of this formula, one from Alexandria in space group Cmcm too but with its atoms arranged differently, lies 51 meV per atom below the crystal."]}, "run_times": {"this_property": ["Our DFT code, r²SCAN single point with Bader charges (8 atoms, 600 k-points): 67 s on 4 vCPUs (Intel Xeon)."]}}